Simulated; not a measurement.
{"formula": "Y6C2ON2", "space_group": "C2/m", "property": "orbital make-up of the electronic states", "method": {"name": "r²SCAN, with Löwdin's projections of the states", "program": "our DFT code", "known_error": "In our tests on 61 crystals, our DFT code and VASP agreed within 0.05 eV on a centre and 1 point on a share nine times in ten, but another choice of orbitals often changes a share by 10 to 60% of itself, and typically moves a centre by 0.1 eV, or by 0.3 for an early metal's d and 0.7 for a metal's p."}, "notes": ["Our DFT code projects the states on free atoms' orbitals, made orthogonal by Löwdin's method, and our own script averages over energy, so counts and shares are approximate.", "A shell's centre is the mean energy of the middle 80% of its filled states, over all its element's atoms, and its marks are the means around their 10% and 90% points. Its count includes its share of the bonds, so a formally empty shell has one too.", "What a shell has below the lowest energy that is counted, as in the 2s bands of N, O and F, is left out, so its count can be short.", "Energies are from the Fermi level, and states are counted down to −12 eV. A shell may have gaps between its marks, so its centre is a mean and needn't be a level. Weight in a distant band can pull a mark far out, and the centre too.", "Densities of states are of both spins, and are converged to about 5%, except beside narrow peaks and in dips. Those at the Fermi level are averaged over about 0.1 eV, so beside a steep edge they take in its tail.", "The rest of the states lies in shells that aren't named, such as most elements' outer s, or in no orbital, as between the atoms. Most metals' empty p shells aren't projected on, so their neighbours' counts and shares take in part of that weight.", "The d shell of Y is wide enough to take in part of the neighbours' states, so its weight in the filled states and at the Fermi level can be too high."], "structure": {"cell": {"a": 6.131, "b": 10.597, "c": 6.091, "beta": 109.68}, "sites": [["Y", "4i", 0.2356, 0, 0.7643], ["Y", "8j", 0.2466, 0.1772, 0.2507], ["C", "4g", 0, 0.3328, 0], ["O", "2a", 0, 0, 0], ["N", "4h", 0, 0.1659, 0.5]], "relaxed_in": "r²SCAN", "starting_structure": "a calculated one from the Alexandria database"}, "values": {"filled_shells": {"Y 4d": {"electrons_per_atom": 1.7, "centre_eV": -2.49, "lower_mark_eV": -6.7, "upper_mark_eV": -0.5}, "C 2p": {"electrons_per_atom": 3.4, "centre_eV": -1.57, "lower_mark_eV": -2.7, "upper_mark_eV": -1.0}, "O 2p": {"electrons_per_atom": 4.9, "centre_eV": -5.2, "lower_mark_eV": -5.3, "upper_mark_eV": -4.2}, "N 2p": {"electrons_per_atom": 4.2, "centre_eV": -3.02, "lower_mark_eV": -3.6, "upper_mark_eV": -1.9}}, "states_at_the_fermi_level_per_eV_per_atom": 0.28, "mean_states_per_eV_per_atom_in_ranges_from_the_fermi_level": {"−1.5 to 0 eV": 0.46, "−0.3 to 0 eV": 0.47, "0 to 0.3 eV": 0.17, "0 to 1.5 eV": 0.26}, "shares_at_the_fermi_level_percent": {"Y 4d": 67, "C 2p": 11, "N 2p": 2, "O 2p": 1, "the rest": 20}, "states_at_the_fermi_level_per_eV_per_atom_of_its_element": {"Y 4d": 0.34, "C 2p": 0.18, "O 2p": 0.021, "N 2p": 0.026}}, "ground_state": {"method": "r²SCAN", "program": "our DFT code", "energy_above_hull_meV_per_atom": 27, "magnetic_order": "none"}, "notes_on_the_results": {"notes": ["Within 1.5 eV of the Fermi level the density of states, per eV and atom and averaged over about 0.1 eV, is highest (1.05) at −1.45 eV. It stays above half of that from −2.12 to −1.02 eV, which reaches beyond those 1.5 eV. Within 1.5 eV of the Fermi level it is lowest (0.020) at −0.65 eV."]}, "run_times": {"this_property": ["Our DFT code, r²SCAN single point with density of states (11 atoms, 294 k-points, 2,028-point k-mesh for the density of states): 46 s on 16 vCPUs (AMD EPYC)."]}}